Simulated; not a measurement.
{"formula": "Rb2CdCl2F2", "space_group": "I4/mmm", "property": "refractive index and optical absorption", "method": {"name": "r²SCAN+rVV10 by independent particles, moved to HSE06's gap, without excitons, local fields, phonons or spin–orbit coupling", "program": "dft", "known_error": "In our tests on 54 crystals with direct gaps over 1.2 eV, it missed the refractive index measured below the gap by 3% on average, while Abbe numbers were about a quarter too high, and absorption near the edge was often only half the measured."}, "notes": ["The onsets rest on HSE06's gap, which is too narrow in such halides, and leave out excitons, which lower a real edge and so take back part of that error. In our tests on five, that gap lay from 1.5 eV under the measured edge of absorption to 0.3 above it.", "The remaining notes are on the crystal's structure and ground state.", "The gap of a halide in r²SCAN+rVV10 is typically 25 to 35% too narrow, by our tests."], "values": {"refractive_index_at_long_wavelengths": 1.61, "electronic_permittivity": 2.6, "refractive_index_at_589_nm": 1.63, "refractive_index_at_589_nm_by_polarisation": {"across c": 1.61, "along c": 1.67}, "birefringence_at_long_wavelengths": 0.054, "birefringence_at_589_nm": 0.059, "abbe_number": 53, "onset_of_direct_absorption_at_1_per_μm_eV": 5.7, "onset_above_band_gap_eV": 0.29, "onset_of_direct_absorption_at_10_per_μm_eV": 6.57, "direct_absorption_at_589_nm_per_μm": 0, "efficiency_of_an_ideal_solar_cell_0.5_μm_thick_by_direct_absorption_percent": 0.0}, "structure": {"cell": {"a": 4.553, "c": 15.599}, "sites": [["Rb", "4e", 0, 0, 0.3742], ["Cd", "2a", 0, 0, 0], ["Cl", "4e", 0, 0, 0.1636], ["F", "4c", 0, 0.5, 0]], "relaxed_in": "r²SCAN+rVV10", "starting_structure": "a calculated one, made by putting other elements into a structure from the Materials Project or the Crystallography Open Database and relaxing it with the learned potential PET-OMat"}, "ground_state": {"method": "r²SCAN+rVV10", "program": "dft", "energy_above_hull_meV_per_atom": 0, "magnetic_order": "none"}, "notes_on_the_results": {"notes": ["Every transition is moved up by 0.92 eV, which makes the least direct gap 5.62 eV, as in HSE06. The band gap in HSE06 is 5.40 eV, and without phonons nothing is absorbed between the two.", "The transition across r²SCAN+rVV10's least direct gap, at Γ, is allowed: its Kane energy 2|p|²/m is 1.43 eV, as a mean over polarisations (2.1 across c and 0.00 along c). That is summed over the 2 transitions within about 0.03 eV of the lowest.", "Some polarisation reaches 1 per μm at 5.66 eV, and at 6.07 eV all of them do, a spread of 0.41 eV. By axis, it is first reached at 5.66 eV across c and 6.07 eV along c.", "Up to 13 eV, the mean ε₂, smoothed by 0.1 eV, has peaks of 3.0 at 9.9 eV and 3.4 at 11.6 eV."]}, "run_times": {"this_property": ["HSE06 single point with band energies (7 atoms, 32 k-points, bands at 2 k-points): 8 s on 16 vCPUs (AMD EPYC).", "r²SCAN+rVV10 single point with independent-particle optics (7 atoms, 100 k-points, 50-point k-mesh for the optics, 64 bands, k·p interpolation between the k-points): 20 s on 4 vCPUs (AMD EPYC).", "r²SCAN+rVV10 single point with independent-particle optics (7 atoms, 100 k-points, 1 k-point for the optics, 18 empty bands): 11 s on 4 vCPUs (AMD EPYC).", "Together these used 4.2 vCPU-minutes."]}}